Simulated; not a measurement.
{"formula": "CaRuPdSi2", "space_group": "I-4m2", "property": "Bader charges", "method": {"name": "r²SCAN, with Bader's analysis of the density", "program": "our DFT code", "known_error": "In our tests on over 100 crystals, our DFT code's and VASP's mean charges of an element differed by 0.01 e in the median, and by about 0.3 e at most, in perchlorates, where our DFT code's match a calculation with all the electrons."}, "notes": ["A Bader charge is not an oxidation state: in a salt it's usually smaller, and in an alloy it also counts how the atoms share the space.", "Our own script averages the atoms' charges, and gives any maximum of the density on a bond between two like atoms of a non-metal or metalloid to those atoms.", "Electrons between the atoms, as in an electride, count as an atom's unless the density has a maximum there."], "structure": {"cell": {"a": 4.091, "c": 10.09}, "sites": [["Ca", "2a", 0, 0, 0], ["Ru", "2c", 0, 0.5, 0.25], ["Pd", "2d", 0, 0.5, 0.75], ["Si", "4e", 0, 0, 0.3751]], "relaxed_in": "r²SCAN", "starting_structure": "a calculated one from the Open Quantum Materials Database"}, "values": {"mean_charges_e": {"Ca": 1.41, "Ru": -0.88, "Pd": -0.9, "Si": 0.18}, "mean_basin_volumes_Å3": {"Ca": 12.9, "Ru": 20.2, "Pd": 19.5, "Si": 15.9}}, "ground_state": {"method": "r²SCAN", "program": "our DFT code", "energy_above_hull_meV_per_atom": 0, "magnetic_order": "none"}, "run_times": {"this_property": ["Our DFT code, r²SCAN single point with Bader charges (5 atoms, 1,125 k-points): 17 s on 4 vCPUs (AMD EPYC)."]}}